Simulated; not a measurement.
{"material": "amorphous Sn₇₂In₂₈ oxide", "nominal_atomic_percent": {"In": 9.79, "O": 65.03, "Sn": 25.17}, "how_its_cells_were_made": "The learned potential PET-MAD-S 1.6 cooled 6 melts of about 102 atoms (starting temperature 3400 to 3800 K) at 76 to 84 K/ps, with its pressure corrected to DFT's, to 45% of their starting temperature, and then to 300 K in a few ps. VASP, in r²SCAN+rVV10 without spin, then relaxed each glass's atoms and volume at 0 K. Springs kept the hot anions from pairing. So fast a quench leaves more disorder than a real glass has, and the composition may really crystallise or unmix.", "cell": "Number 2 of 6. One cell's values scatter about the glass's.", "atoms_in_the_cell": {"In": 10, "O": 65, "Sn": 25}, "structure": {"method": "A learned potential's quench, last relaxed in r²SCAN+rVV10 by our DFT code.", "cubic_cell_side_angstrom": 10.916, "positions_angstrom": {"In": [[8.15, 3.9, 6.68], [5.56, 1.84, 10.36], [2.74, 3.93, 10.2], [4.93, 4.38, 7.48], [1.58, 4.02, 5.12], [1.4, 7.51, 3.0], [10.85, 3.67, 8.34], [9.81, 10.13, 4.1], [10.73, 5.85, 0.32], [9.9, 6.52, 5.96]], "O": [[9.61, 4.64, 5.2], [7.18, 6.5, 2.03], [0.66, 4.26, 10.14], [9.41, 5.32, 7.86], [1.68, 6.61, 1.08], [0.58, 9.37, 10.2], [5.13, 4.02, 0.54], [2.48, 1.05, 2.41], [8.28, 7.54, 7.0], [9.27, 10.29, 8.23], [6.61, 4.0, 5.18], [1.78, 5.95, 4.33], [8.8, 5.37, 10.57], [7.54, 4.06, 2.67], [3.12, 10.02, 10.46], [2.66, 10.58, 5.09], [3.4, 1.95, 10.34], [3.3, 5.06, 8.64], [3.01, 3.38, 3.73], [7.4, 2.66, 0.18], [4.75, 5.54, 3.19], [5.52, 9.67, 6.45], [6.52, 0.24, 9.04], [10.53, 8.12, 3.96], [5.05, 1.36, 5.4], [6.38, 6.09, 10.31], [1.08, 7.11, 9.28], [10.72, 0.29, 5.73], [3.32, 8.01, 3.85], [4.72, 8.7, 1.44], [10.24, 8.02, 1.17], [0.4, 7.69, 6.84], [5.34, 0.32, 0.88], [10.33, 0.4, 2.43], [2.19, 2.12, 5.66], [5.36, 2.54, 8.33], [0.44, 3.07, 3.55], [8.19, 6.9, 4.46], [8.71, 2.21, 4.34], [3.75, 7.36, 9.96], [10.02, 5.61, 2.4], [3.64, 4.67, 5.96], [1.75, 9.3, 1.7], [9.39, 2.47, 7.53], [9.89, 2.89, 1.45], [9.16, 8.01, 9.5], [7.31, 0.73, 2.74], [5.2, 2.37, 3.02], [3.31, 7.44, 6.58], [6.81, 5.04, 7.83], [0.96, 4.89, 6.94], [0.85, 0.91, 0.23], [8.98, 10.86, 0.08], [6.56, 8.23, 8.89], [7.06, 9.01, 0.42], [7.22, 1.5, 6.44], [1.3, 10.08, 8.03], [3.48, 0.45, 7.79], [6.08, 8.87, 3.99], [2.31, 3.73, 1.28], [1.15, 1.85, 8.26], [8.31, 10.02, 5.54], [5.73, 6.72, 5.4], [8.36, 9.29, 2.71], [4.49, 10.67, 3.28]], "Sn": [[4.25, 9.41, 4.88], [6.4, 9.85, 2.21], [7.83, 9.7, 9.59], [8.98, 7.4, 2.61], [4.12, 3.88, 2.24], [0.97, 2.24, 1.79], [7.05, 8.39, 5.71], [7.92, 6.45, 8.83], [5.5, 7.86, 10.63], [10.72, 10.03, 0.94], [5.44, 0.74, 7.34], [6.7, 2.09, 4.33], [8.53, 1.44, 1.33], [2.16, 0.58, 9.48], [7.17, 4.75, 0.71], [3.73, 6.33, 4.9], [9.53, 3.83, 3.36], [6.66, 5.63, 3.89], [1.66, 0.53, 6.64], [10.73, 8.75, 8.43], [2.06, 6.4, 7.66], [3.47, 1.49, 4.16], [2.15, 8.14, 10.76], [3.54, 10.47, 1.47], [9.01, 0.67, 6.72]]}}, "density": {"method": "The volume that VASP's r²SCAN+rVV10 gave after the learned potential's quench.", "known_error": "It was 4% from the measured density (root mean square) in 45 oxide glasses and dense films.", "g_per_cm3": 6.58}, "thermal_conductivity": {"method": "Calculated by the harmonic theory of Allen and Feldman, in r²SCAN+rVV10 without spin, by our plane-wave PAW DFT code. That relaxed the cell's atoms again at its volume, to 0.003 eV/Å, and found its force constants by perturbation theory, at 500 eV and Γ. They were interpolated to 4×4×4 wavevectors, with the long-ranged forces of the Born charges. A mode's diffusivity sums its couplings to the others by the heat flux, and we gave that sum's delta function a Gaussian's standard deviation of 1.1 meV, which is four spacings of the lower half of the modes. The modes have Bose–Einstein statistics, and the structure is frozen at every temperature. Anharmonicity, the long free paths of sound waves, any electrons' heat and a film's interfaces are left out.", "known_error": "It usually reads low, and it failed its check on films. For about 55 bulk oxide glasses at room temperature, it gave a median 0.8 of the measured value, and 0.65 to 1.1 for eight in ten. About a quarter of those were measured as diffusivities, which we multiplied by our own heat capacities. For 19 oxide and nitride films the median was 0.8 too, but that range was 0.5 to 1.6, and it predicted the changes between one laboratory's films no better than assuming none. In–Zn and In–Ga–Zn oxides read 0.45 to 0.75, and no oxide of Hf or Zr could be checked. Other temperatures are nearly unchecked, and the cold values can be much lower still, as Si₃N₄'s was at 100 K.", "at_300_k_w_per_m_k": 0.779, "along_x_y_and_z_at_300_k_w_per_m_k": [0.798, 0.753, 0.787], "by_temperature_w_per_m_k": {"100 K": 0.424, "150 K": 0.563, "200 K": 0.661, "250 K": 0.73, "300 K": 0.779, "400 K": 0.839, "500 K": 0.872, "600 K": 0.891}}, "dielectric_response": {"method": "Perturbation theory in r²SCAN+rVV10 by our DFT code, on a shifted 2×2×2 mesh, with the ions' part from the harmonic modes at Γ. One soft mode can dominate that part in a cell.", "known_error": "These weren't themselves checked against measurements. In 356 oxide cells both constants were a median 2% above those of a method in VASP, whose static constant erred by about 25% against measured oxides. That one was 1.6 to 1.8 times too high for five of nine films with much La or Zr, and only 0.4 to 0.6 of the four highest measured constants, those of Nb₂O₅, SrTa₂O₆, LaLuO₃ and a bismuth borate.", "electronic_dielectric_constant": 4.3, "static_dielectric_constant": 16.4, "mean_born_charges_e": {"In": 3.34, "O": -2.09, "Sn": 4.08}}, "run_times": ["r²SCAN+rVV10 relaxation, perturbation theory with a field and Allen–Feldman sums in our DFT code (100 atoms): 726 s on 16 vCPUs (AMD EPYC)."]}